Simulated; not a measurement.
{"formula": "ZnInGaO4", "space_group": "Cmcm", "property": "point defect", "of": {"defect": "Mn on Zn's site"}, "method": {"name": "r²SCAN supercell at one k-point, searched from several starting structures in PBEsol, corrected for its size, and set against HSE06's band edges", "program": "VASP 6.6.1, with our DFT code for the band edges and the permittivity, and pydefect 0.10.1 for the correction", "known_error": "Twenty-nine levels of Ti to Cu, nearly all in tetrahedral semiconductors, were 0.2 eV from measured ones on average, but both in gaps of over 3.5 eV were 0.8 too high; formation energies were 0.5 eV off for Schottky and Frenkel pairs, nearly all in halides, and a like calculation of neutral oxygen vacancies was 0.8 eV off."}, "notes": ["Charges from +3 to −1 were calculated, in a supercell of 84 atoms whose images lie 9.8 Å apart. There, at one mean-value k-point, away from Γ, VASP relaxed 27 defect structures with PBEsol, and then, with r²SCAN, the best at each charge that the defect held. A relaxation stops, often at its first step in the second functional, once it is predicted to gain under 4 meV more in the first or 8 meV in the second, and that gain is counted. One that runs out of steps may have up to 50 meV left. The size correction (after Kumagai and Oba) uses a static permittivity of 9 to 23 by axis.", "The remaining notes are on the crystal's structure and ground state.", "The gap of an oxide of Zn, Cd, In or tetravalent Sn in r²SCAN is often half the real one."], "caution": "Some of these results are doubtful; see the notes after them.", "values": {"host_band_gap_eV": 2.74, "stable_charges": [3, 2, 1, 0], "transition_levels": [{"charges": "+3/+2", "above_valence_band_eV": 0.1, "below_conduction_band_eV": 2.64}, {"charges": "+2/+1", "above_valence_band_eV": 0.72, "below_conduction_band_eV": 2.02}, {"charges": "+1/0", "above_valence_band_eV": 1.51, "below_conduction_band_eV": 1.23}], "formation_energy_with_fermi_level_at_valence_band_top_eV": {"+3": -2.19, "+2": -2.1, "+1": -1.38, "0": 0.13}, "formation_energy_with_fermi_level_in_mid_gap_eV": -0.01, "growth_for_these_energies": {"favours_the_defect": "most", "chemical_potentials_from_elements_at_0_K_eV": {"Mn": -0.77, "Zn": -0.21}, "in_equilibrium_with": ["the phases into which the crystal would decompose, in its place", "solid In₂O₃ from the Materials Project", "solid ZnGa₂O₄ from the Materials Project", "solid InO from Alexandria", "solid Mn₃O₄"]}, "unpaired_electrons": {"+3": 2, "+2": 3, "+1": 4, "0": 5}, "capture_of_a_carrier": {"charge_before": 0, "captures": "hole", "zero_phonon_line_eV": 1.51, "relaxation_energy_eV": null, "mean_phonon_energy_meV": null, "huang_rhys_factor": null, "classical_barrier_to_nonradiative_capture_eV": null, "emission_peak_if_radiative_eV": null, "emission_width_at_300_K_eV": null}}, "structure": {"cell": {"a": 5.797, "b": 8.96, "c": 6.419}, "sites": [["Zn", "4c", 0, 0.3383, 0.25], ["In", "4a", 0, 0, 0], ["Ga", "4c", 0, 0.6536, 0.25], ["O", "8f", 0, 0.2367, 0.5119], ["O", "8g", 0.2389, 0.5086, 0.25]], "relaxed_in": "r²SCAN", "starting_structure": "a calculated one from the Alexandria database"}, "ground_state": {"method": "r²SCAN", "program": "our DFT code", "energy_above_hull_meV_per_atom": 62, "magnetic_order": "none"}, "notes_on_the_results": {"notes": ["Aligned by the mean electrostatic potential, HSE06's valence-band top lies 0.87 eV below r²SCAN's, and its conduction-band bottom 0.28 eV above r²SCAN's, whose gap is 1.59 eV with the supercell's settings. Unless it is said below, a deep level stays put while those edges move, so its depth changes by that edge's shift.", "At a charge of +3, with two unpaired electrons and 89% of the atoms' spin on one Mn, it has 4 O at 1.70 to 1.77 Å, where Zn had 4 O at 1.91 to 2.06 Å. At a charge of +2, with three unpaired electrons and 92% of the atoms' spin on one Mn, it has 4 O at 1.79 to 1.83 Å, where Zn had 4 O at 1.91 to 2.06 Å. At a charge of +1, with four unpaired electrons and 95% of the atoms' spin on one Mn, it has 4 O at 1.83 to 2.04 Å, where Zn had 4 O at 1.91 to 2.06 Å. At a charge of 0, with five unpaired electrons and 95% of the atoms' spin on one Mn, it has 4 O at 1.96 to 2.12 Å, where Zn had 4 O at 1.91 to 2.06 Å.", "These energies put the crystal 62 meV per atom above its competing phases of other formulas, so it is taken as level with them, which narrows the chemical potentials' range or fixes them.", "At a charge of 0 the defect can capture a hole from the valence-band top, which frees 1.51 eV. The energy that the atoms then give to phonons is uncertain, since before they move the captured carrier may lie partly in a band, so it isn't given, and nor is what follows from it. Any error in HSE06's gap passes into these energies. Transitions within Mn's own d or f shells weren't calculated. The hole is taken from its band's edge, though by this method it first traps itself in this crystal, by 0.54 eV, which would lower the zero-phonon line by as much.", "Where Mn has a partly filled d or f shell, its levels are less sure, since r²SCAN misplaces such a shell. That near the valence-band top, and at so high a charge, (+3/+2) may not lie in the gap at all, given the error of the correction for the cell's size.", "O₂ is taken as no richer than at 1000 K and 1 bar, and all else is at 0 K. Elemental Mn is taken as antiferromagnetic, body-centred cubic δ-Mn. That came out below α-Mn, the real form at room temperature, in the collinear magnetic orders that we calculated. With the Fermi level less than 1.38 eV above the valence-band top its energy is below zero, so it would form until it had pushed the Fermi level back. No growth is in equilibrium with so unstable a crystal. Its own atoms' chemical potentials are on average 0.06 eV higher than those that are used, and one element's may be several times that, which would shift the formation energies, but not the levels.", "The size correction reaches 1.6 eV, so the energy at a charge of +3 is less sure. The level (+3/+2) lies inside r²SCAN's own valence band, and would leave the gap if it moved with that edge to HSE06's. The level (+2/+1) lies inside r²SCAN's own valence band, and would leave the gap if it moved with that edge to HSE06's. By this method, the last hole at a charge of +3 is bound hardly more deeply, if at all, than one that traps itself in the perfect crystal, which gains 0.54 eV with its self-interaction avoided. So it may belong or pass to the host, and that charge may not be stable. Only the nearest neighbours are listed, so longer bonds may be left out. HSE06 often makes so wide a gap too narrow, by a few tenths of an eV or, in the widest, by over 2 eV, so levels may lie further from one edge or both than is given, and one just inside the true gap may be missed. The edges' error also passes into the formation energies of charged states, and of those with a shallow or localised carrier.", "The remaining notes are on the crystal's structure and ground state.", "Another structure of this formula, one from the Materials Project in space group R3m, lies 40 meV per atom below the crystal."]}, "run_times": {"this_property": ["Our DFT code, r²SCAN single point (14 atoms, 60 k-points): 9 s on 4 vCPUs (AMD EPYC).", "Our DFT code, HSE06 single point (14 atoms, 64 k-points): 37 s on 16 vCPUs (AMD EPYC).", "Our DFT code, r²SCAN single point with band energies (14 atoms, 180 k-points, bands at 4 k-points): 11 s on 4 vCPUs (AMD EPYC).", "Our DFT code, r²SCAN DFPT Γ-point phonons, permittivity and Born charges with their ground state (14 atoms, 96 k-points, further k-points of its own for the field's response): 45 s on 16 vCPUs (AMD EPYC).", "pydefect, finite-size charge corrections, 28 runs: 2 to 3 s each on 4 vCPUs (AMD EPYC), summing to 76 s.", "Its runs, timed or not, include those on the perfect crystal, and any on an element, but not those behind its hull of competing phases."]}}